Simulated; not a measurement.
{"formula": "Rb2TaBr4F2", "space_group": "C2/m", "property": "effective masses", "method": {"name": "r²SCAN+rVV10 without spin–orbit coupling or phonons, as the bare bands' conductivity masses, averaged over each edge's carriers at 300 K", "program": "The DFT code and BoltzTraP2 26.3.1"}, "notes": ["A carrier's mass is the harmonic mean over directions.", "The distance to the next band is the least at one k-point, among the states within 0.1 eV of the edge.", "Spin–orbit coupling on its heavy atoms can change the masses markedly.", "The moments are held in their order, which a real crystal may have lost at 300 K. Another order, even of nearly the same energy, can halve or double a heavy mass.", "Values are capped at 50 mₑ. A heavier mass is only rough, and the interpolation's noise can make it far too light.", "The remaining notes are on the crystal's structure and ground state.", "Without a U, the gap in r²SCAN+rVV10 of a compound with moments on an open d shell can be several times too narrow.", "The magnetic orders were compared without spin–orbit coupling, which is strong on Ta, and can change which is lowest.", "r²SCAN+rVV10 can choose the wrong magnetic order, or give one to a crystal that really has none."], "caution": "Some of these results are doubtful; see the notes after them.", "structure": {"cell": {"a": 9.266, "b": 10.496, "c": 6.953, "beta": 130.28}, "sites": [["Rb", "4g", 0, 0.2116, 0], ["Ta", "2c", 0, 0, 0.5], ["Br", "4h", 0, 0.2483, 0.5], ["Br", "4i", 0.2893, 0, 0.9797], ["F", "4i", 0.1558, 0, 0.4098]], "relaxed_in": "r²SCAN+rVV10", "starting_structure": "a calculated one, made by putting other elements into a structure from the Materials Project or the Crystallography Open Database and relaxing it with the learned potential PET-OMat"}, "values": {"electron_mass_mₑ": 16, "electron_masses_by_direction_mₑ": {"along b": 9.3, "along a": 13, "normal to the ab plane": "over 50"}, "electron_density_of_states_mass_mₑ": 9.2, "effective_density_of_conduction_states_at_300_K_per_cm3": 7e+20, "distance_to_the_next_conduction_band_of_its_spin_eV": 0.0, "hole_mass_mₑ": 25, "hole_masses_by_direction_mₑ": {"along b": 17, "at 2° from the normal to the ab plane": 18, "at 2° from a": "over 50"}, "hole_density_of_states_mass_mₑ": 14, "effective_density_of_valence_states_at_300_K_per_cm3": 1.4e+21, "distance_to_the_next_valence_band_of_its_spin_eV": 2.07}, "ground_state": {"method": "r²SCAN+rVV10", "program": "dft", "energy_above_hull_meV_per_atom": 16, "magnetic_order": "antiferromagnetic"}, "notes_on_the_results": {"notes": ["Electrons: 9.26 mₑ along b, 13.2 along a and 210 normal to the ab plane, with a harmonic mean of 15.9. Their density-of-states mass, with all bands and valleys, is 9.16 mₑ. At the edge's own wavevector, the next band of its spin lies 0.09 eV higher. Among the states within 0.1 eV of the edge, that vertical distance falls to zero.", "Holes: 17.0 mₑ along b, 18.3 at 2° from the normal to the ab plane and 190 at 2° from a, with a harmonic mean of 25.3. Their density-of-states mass, with all bands and valleys, is 14.3 mₑ. At the edge's own wavevector, the next band of its spin lies 2.45 eV lower. Among the states within 0.1 eV of the edge, that vertical distance falls to about 2.07 eV.", "The magnetic cell is twice as large as the crystal's primitive cell. That folds the bands, so the next band can be the same one, brought from another wavevector."], "on_the_method": {"known_error": "We have no test on magnets or on bands as narrow as its electrons' and holes', whose masses depend strongly on the functional, and whose real carriers often hop as small polarons."}}, "run_times": {"this_property": ["r²SCAN+rVV10 single point with band energies, 4 runs (18 atoms, 72 k-points, spin-polarised): from 31 s (bands at 33 k-points) to 2.6 min (bands at 320 k-points) on 16 vCPUs (Intel Xeon), summing to 5.8 min.", "BoltzTraP2, band interpolation and Boltzmann transport (18 atoms, 12 bands, 148 irreducible k-points): 4 s on 4 vCPUs (Intel Xeon).", "Together these used 92 vCPU-minutes."]}}